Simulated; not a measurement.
{"formula": "Ra2SrSe3", "space_group": "P-3m1", "property": "point defect", "of": {"defect": "Li on Sr's site"}, "method": {"name": "r²SCAN+rVV10 supercell at one k-point, searched from several starting structures in PBEsol, corrected for its size, and set against HSE06's band edges", "program": "VASP 6.6.1, with our DFT code for the band edges and the permittivity, and pydefect 0.10.1 for the correction", "known_error": "Twenty-four acceptors' levels were 0.26 eV from measured ones on average, and mostly too deep, and localised holes were up to 0.8 eV too deep; formation energies were 0.5 eV off for Schottky and Frenkel pairs, nearly all in halides, and a like calculation of neutral oxygen vacancies was 0.8 eV off."}, "notes": ["Charges from +3 to −1 were calculated, in a supercell of 54 atoms whose images lie 14.0 Å apart. There, at one mean-value k-point, away from Γ, VASP relaxed 21 defect structures with PBEsol, and then, with r²SCAN+rVV10, the best at each charge that the defect held. A relaxation stops, often at its first step in the second functional, once it is predicted to gain under 4 meV more in the first or 8 meV in the second, and that gain is counted. One that runs out of steps may have up to 50 meV left. The size correction (after Kumagai and Oba) uses a static permittivity of 11.4 to 11.6 by axis.", "This Li has no valence electron left to give once the defect's charge is −1, so at +3 the further holes are on the host's atoms. Only the nearest neighbours are listed, so longer bonds may be left out. HSE06 often makes so wide a gap too narrow, by a few tenths of an eV or, in the widest, by over 2 eV, so levels may lie further from one edge or both than is given, and one just inside the true gap may be missed. The edges' error also passes into the formation energies of charged states, and of those with a shallow or localised carrier.", "The remaining notes are on the crystal's structure and ground state.", "Nearly all the compounds of Ra from which the hull is built are copies of like elements' compounds, so a missing competing phase is likelier than usual.", "The gap in r²SCAN+rVV10 is typically 20 to 30% too narrow, by our tests.", "With spin–orbit coupling a gap in r²SCAN+rVV10 is usually too narrow, so it needn't be nearer the real one than the gap without."], "caution": "Some of these results are doubtful; see the notes after them.", "structure": {"cell": {"a": 4.67, "c": 11.512}, "sites": [["Ra", "2d", "1/3", "2/3", 0.3243], ["Sr", "1a", 0, 0, 0], ["Se", "1b", 0, 0, 0.5], ["Se", "2d", "1/3", "2/3", 0.8514]], "relaxed_in": "r²SCAN+rVV10", "starting_structure": "a guess, made by putting other elements into another crystal's structure, with its cell estimated from like compounds, by learned potentials and a fit to DFT's volumes"}, "values": {"host_band_gap_eV": 2.96, "stable_charges": [3, 0, -1], "further_charges_may_be_stable": true, "transition_levels": [{"charges": "+3/0", "above_valence_band_eV": null, "below_conduction_band_eV": null}, {"charges": "0/-1", "above_valence_band_eV": 0.74, "below_conduction_band_eV": 2.22, "kind": "hole localised at the defect"}], "formation_energy_with_fermi_level_at_valence_band_top_eV": {"+3": 0.83, "+2": 1.07, "+1": 1.6, "0": 1.47, "-1": 2.21}, "formation_energy_with_fermi_level_in_mid_gap_eV": 0.73, "growth_for_these_energies": {"favours_the_defect": "most", "chemical_potentials_from_elements_at_0_K_eV": {"Li": -2.05, "Sr": -4.59}, "in_equilibrium_with": ["the phases into which the crystal would decompose, in its place", "solid RaSe (structure by analogy)", "solid SrSe from the Materials Project", "solid RaSe₃ (structure by analogy)", "solid Li₂RaSe₂ (structure by analogy)"]}, "unpaired_electrons": {"+3": 0, "0": 1, "-1": 0}, "capture_of_a_carrier": {"charge_before": 0, "captures": "electron", "zero_phonon_line_eV": 2.22, "relaxation_energy_eV": 0.5, "mean_phonon_energy_meV": 17, "huang_rhys_factor": 29.9, "classical_barrier_to_nonradiative_capture_eV": 1.47, "emission_peak_if_radiative_eV": 1.72, "emission_width_at_300_K_eV": 0.39}}, "ground_state": {"method": "r²SCAN+rVV10", "program": "our DFT code", "energy_above_hull_meV_per_atom": 22, "magnetic_order": "none"}, "notes_on_the_results": {"notes": ["Aligned by the mean electrostatic potential, HSE06's valence-band top lies 0.33 eV below r²SCAN+rVV10's, and its conduction-band bottom 0.17 eV above r²SCAN+rVV10's, whose gap is 2.46 eV with the supercell's settings. These values leave out spin–orbit coupling, which narrows the ground state's gap by 0.14 eV. Unless it is said below, a deep level stays put while those edges move, so its depth changes by that edge's shift.", "The level (+3/0) isn't settled, since if the localised hole comes out too deep, it comes out too near the valence band. The crossing (+3/−1) doesn't depend on that, and lies 0.34 eV above the valence-band top. At the level (0/−1) the hole is localised on a single Se (one with 3 Ra and 2 Sr neighbours). Its energy is taken from the orbital that it empties, in the distorted cell with that orbital filled, since r²SCAN would spread it out, and moves with the valence-band top from r²SCAN to HSE06.", "At a charge of −1, it has 3 Se at 2.74 to 2.88 Å, where Sr had 6 Se at 3.19 Å (of which 3 Se are now 3.80 to 3.97 Å away), and lies 0.8 Å off the site. At a charge of +3, it has 4 Se at 2.52 to 2.66 Å, where Sr had 6 Se at 3.19 Å (of which 2 Se are now 3.92 Å away), and lies 1.4 Å off the site, and one Se atom has moved 2.5 Å towards the defect's site, and two Se have formed a bond of 2.41 Å. At a charge of 0 the defect has the localised hole. 70% of its orbital is on one Se. The Se's 2 bonds to Sr, of 3.14 Å, lengthen by 0.09 Å, and its 3 bonds to Ra, of 3.26 to 3.32 Å, lengthen by between 0.10 and 0.17 Å.", "At a charge of +1 it or the atoms near it can rearrange, but the best such structure that was found misses being stable by 0.34 eV where it comes nearest: it has 4 Se at 2.62 to 2.79 Å, where Sr had 6 Se at 3.19 Å (of which 2 Se are now 4.07 Å away), and lies 1.0 Å off the site, and one Se atom has moved 3.0 Å off its site, and two Se have formed a bond of 2.68 Å.", "These energies put the crystal 22 meV per atom above its competing phases of other formulas, which is within the functional's error, so it is taken as level with them, which narrows the chemical potentials' range or fixes them.", "At a charge of 0 the defect can capture an electron from the conduction-band bottom, which frees 2.22 eV. The atoms then move, by 3.7 amu^½ Å in mass-weighted distance, and give 0.50 eV to phonons, so the emission peaks at 1.72 eV. Of that relaxation, 0.21 eV is the correction for the cell's size, mostly for the ions' polarisation beyond it. The motion and its forces are only those within the cell. By the forces that set off that motion, the phonons' mean energy is 17 meV, and so the Huang–Rhys factor is 30. That makes the band 0.22 eV wide at half its height in the cold, and 0.39 eV at 300 K. The two states' parabolas cross 1.5 eV up, which is the classical barrier to capture without light. Any error in HSE06's gap passes into these energies. Stiff modes rule the phonons' mean energy, so the Huang–Rhys factor is a lower bound. In our tests in GaN, this method's emission peaks were 0.15 to 0.9 eV too low.", "These numbers aren't settled, and are only for information. Counted from the valence-band top, the runs put the level (+3/0) at 0.21 eV.", "With the Fermi level less than 0.75 eV below the conduction-band bottom its energy is below zero, so it would form until it had pushed the Fermi level back."]}, "run_times": {"this_property": ["Our DFT code, r²SCAN single point, 2 runs (6 atoms): 9 s (50 k-points) and 15 s (243 k-points) on 4 vCPUs (Intel Xeon).", "Our DFT code, r²SCAN single point with band energies, 3 runs (6 atoms): from 8 s (72 k-points, bands at 4 k-points) to 17 s (50 k-points, bands at 52 k-points) on 4 vCPUs (Intel Xeon), summing to 38 s.", "Our DFT code, HSE06 single point with band energies (6 atoms, 50 k-points, bands at 1 k-point): 1.7 min on 16 vCPUs (Intel Xeon).", "Our DFT code, r²SCAN DFPT Γ-point phonons, permittivity and Born charges with their ground state (6 atoms, 72 k-points, 72-point k-mesh for the field's response in a reduced basis, 400-point k-mesh for the sum of the electric susceptibility): 3.1 min on 16 vCPUs (Intel Xeon).", "pydefect, finite-size charge corrections, 31 runs: 2 to 3 s each on 4 vCPUs, summing to 79 s.", "Its runs, timed or not, include those on the perfect crystal, and any on an element, but not those behind its hull of competing phases."]}}